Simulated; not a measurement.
{"formula": "Cr4WF12", "space_group": "I4/mmm", "property": "Bader charges", "method": {"name": "r²SCAN+U (U = 1 eV on Cr and 3 eV on W), with Bader's analysis of the density", "program": "our DFT code", "known_error": "In our tests on over 100 crystals, our DFT code's and VASP's mean charges of an element differed by 0.01 e in the median, and by about 0.3 e at most, in perchlorates, where our DFT code's match a calculation with all the electrons."}, "notes": ["A Bader charge is not an oxidation state: in a salt it's usually smaller, and in an alloy it also counts how the atoms share the space.", "Our own script averages the atoms' charges, and gives any maximum of the density on a bond between two like atoms of a non-metal or metalloid to those atoms.", "The values leave out spin–orbit coupling.", "The remaining notes are on the crystal's structure and ground state.", "The gap in r²SCAN+U may be too narrow, but a U on Mo or W can also open a gap in a crystal that is really a metal.", "The magnetic orders were compared without spin–orbit coupling, which is strong on W, and can change which is lowest.", "r²SCAN+U can choose the wrong magnetic order, or give one to a crystal that really has none."], "caution": "The crystal's structure or ground state is in some doubt; see the notes after the results.", "values": {"mean_charges_e": {"Cr": 1.63, "W": 2.72, "F": -0.77}, "mean_basin_volumes_Å3": {"Cr": 11.6, "W": 10.8, "F": 14.3}}, "structure": {"cell": {"a": 8.301, "c": 7.392}, "sites": [["Cr", "8f", 0.25, 0.25, 0.25], ["W", "2a", 0, 0, 0], ["F", "8h", 0.3009, 0.3009, 0], ["F", "16n", 0, 0.2048, 0.165]], "relaxed_in": "r²SCAN+U (U = 1 eV on Cr and 3 eV on W)", "starting_structure": "a calculated one from the Alexandria database"}, "ground_state": {"method": "r²SCAN+U", "program": "our DFT code", "energy_above_hull_meV_per_atom": 239, "magnetic_order": "ferromagnetic"}, "notes_on_the_results": {"notes": ["The basins leave out 10% of the cell, where the density is under 0.001 electrons per bohr³.", "The remaining notes are on the crystal's structure and ground state.", "The lowest calculated mixture of competing phases rests on the fitted energy of W, with which that metal's compounds are usually off by 0.1 eV for each of its atoms, and seldom by over 0.3. Alloys and other metal-rich compounds of W are left out in r²SCAN+U, and one of them might lower the mixture.", "The gap depends on the magnetic order: on the k-points of the final runs in r²SCAN+U, an order with opposed spins at +3.1 meV per Cr or W atom has a gap about 0.4 eV wider than the given order's."]}, "run_times": {"this_property": ["Our DFT code, r²SCAN+U single point with Bader charges (17 atoms, 6×6×6 k-mesh, spin-polarised): 26 s on 16 vCPUs (AMD EPYC)."]}}